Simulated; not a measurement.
{"formula": "Sr2AgTcO6", "space_group": "P2_1/c", "property": "band gap", "method": {"name": "HSE06, without phonons or spin–orbit coupling, but for the values that name the coupling", "program": "dft", "known_error": "In our tests on nine compounds of Cu with an early transition metal, HSE06 was usually too wide, by 0.3 eV on average, and in two such oxides of Ag it was within 0.25."}, "notes": ["Coordinates of k are in the reciprocal axes of the conventional cell."], "structure": {"cell": {"a": 5.696, "b": 6.099, "c": 9.659, "beta": 124.9}, "sites": [["Ag", "2a", 0, 0, 0], ["Sr", "4e", 0.2328, 0.0661, 0.7486], ["Tc", "2d", 0.5, 0, 0.5], ["O", "4e", 0.1845, 0.162, 0.4582], ["O", "4e", 0.2865, 0.7382, 0.4421], ["O", "4e", 0.3723, 0.04, 0.2736]], "relaxed_in": "r²SCAN", "starting_structure": "a calculated one from the Alexandria database"}, "values": {"band_gap_eV": 1.36, "gap_type": "direct", "valence_top_at": "zone-boundary point k = (0.5, 0, 0)", "conduction_bottom_at": "zone-boundary point k = (0.5, 0, 0)", "least_direct_gap_eV": 1.36, "band_gap_with_spin_orbit_eV": 1.34}, "ground_state": {"method": "r²SCAN", "program": "dft", "energy_above_hull_meV_per_atom": 17, "band_gap_eV": 0.63, "magnetic_order": "none"}, "notes_on_the_results": {"notes": ["The gap with spin–orbit coupling is HSE06's, less the 0.02 eV that the coupling takes from the gap in r²SCAN on this structure."]}, "run_times": {"this_property": ["HSE06 single point with band energies (20 atoms, 60 k-points, bands at 9 k-points): 55 s on 16 vCPUs (Intel Xeon).", "r²SCAN+SOC single point with band energies (20 atoms, 60 k-points, with a search for the band edges over many further k-points): 51 s on 16 vCPUs (Intel Xeon).", "Together these used 28 vCPU-minutes.", "Of these, the runs added for a study of the band edges with spin–orbit coupling (methods run: r²SCAN+SOC) used 14 vCPU-minutes.", "A calculation may also rest on runs that weren't added for it."]}}